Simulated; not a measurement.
{"formula": "SrGa2Se4", "space_group": "Cccm", "property": "Seebeck coefficient against doping and temperature", "of": {"carriers": "holes"}, "method": {"name": "Boltzmann equation at a constant relaxation time, on HSE06's bands with spin–orbit coupling, as our own script fitted them to its levels and r²SCAN's", "program": "The DFT code and BoltzTraP2 26.3.1", "known_error": "In our only tests with gaps over 1 eV in r²SCAN, on three oxides and TiCoSb, whose gaps reach 2.2 eV, it fell short of all 14 measured coefficients, typically by a third. Our checks add no k-points between the lines that a note describes, so a value can occasionally be off by several times what they show, above all where many bands cross near an edge, as in a supercell."}, "notes": ["Each mass is that of one parabolic band with as many holes and the same conductivity or Seebeck coefficient.", "The values without an axis are for grains of all orientations side by side.", "While one sign of carrier conducts, the coefficient depends on how the relaxation time changes with energy, and not on its length. The second set of values has scattering in proportion to the density of states, which in doped crystals missed measurements by more, nearly always falling short, and sometimes had the wrong sign.", "The highest power factor is sought among the dopings of 10¹⁷ to 10²¹ per cm³ that give the coefficient the carriers' own sign, and leave the Fermi level within 0.5 eV of the gap.", "Doping only moves the Fermi level in the static crystal's bands, which is crude at 10²¹ per cm³. Phonon drag and polarons are left out, and whether the crystal can be so doped or so heated isn't calculated.", "The remaining notes are on the crystal's structure and ground state.", "The gap in r²SCAN+rVV10 is typically 20 to 30% too narrow, by our tests."], "caution": "The crystal's structure or ground state is in some doubt; see the notes after the results.", "structure": {"cell": {"a": 6.26, "b": 10.871, "c": 10.921}, "sites": [["Sr", "4a", 0, 0, 0.25], ["Ga", "8l", 0.0013, 0.2605, 0], ["Se", "8k", 0.25, 0.25, 0.1693], ["Se", "8l", 0.2352, 0.9189, 0]], "relaxed_in": "r²SCAN+rVV10", "starting_structure": "a calculated one from the Materials Project"}, "values": {"net_doping_per_cm3": [1e+18, 1e+19, 1e+20, 1e+21], "seebeck_coefficient_microvolt_per_K": {"300 K": [600, 402, 211, 61], "600 K": [682, 483, 287, 106], "900 K": [723, 525, 327, 136]}, "seebeck_coefficient_with_scattering_by_density_of_states_microvolt_per_K": {"300 K": [550, 353, 171, 47], "600 K": [643, 445, 251, 83], "900 K": [689, 490, 294, 107]}, "seebeck_coefficient_by_axis_microvolt_per_K": {"a": {"300 K": [612, 414, 222, 66], "600 K": [692, 494, 297, 112], "900 K": [732, 534, 336, 143]}, "b": {"300 K": [574, 377, 189, 53], "600 K": [662, 464, 269, 95], "900 K": [708, 509, 312, 126]}, "c": {"300 K": [639, 440, 238, 65], "600 K": [698, 499, 300, 110], "900 K": [732, 534, 335, 140]}}, "conductivity_over_relaxation_time_1e18_per_ohm_m_s": {"300 K": [0.029, 0.29, 2.8, 24], "600 K": [0.026, 0.26, 2.6, 23], "900 K": [0.024, 0.23, 2.3, 21]}, "conductivity_over_relaxation_time_by_axis_1e18_per_ohm_m_s": {"a": {"300 K": [0.028, 0.28, 2.9, 28], "600 K": [0.028, 0.28, 2.8, 26], "900 K": [0.026, 0.26, 2.6, 25]}, "b": {"300 K": [0.041, 0.41, 3.7, 25], "600 K": [0.031, 0.31, 3.0, 23], "900 K": [0.026, 0.26, 2.5, 21]}, "c": {"300 K": [0.018, 0.18, 1.9, 20], "600 K": [0.02, 0.2, 2.0, 19], "900 K": [0.019, 0.19, 1.9, 18]}}, "fermi_level_below_the_valence_band_top_eV": {"300 K": [-0.12, -0.05, 0.01, 0.15], "600 K": [-0.29, -0.17, -0.04, 0.13], "900 K": [-0.48, -0.3, -0.12, 0.11]}, "conductivity_mass_in_electron_masses": {"300 K": [0.97, 0.97, 1.0, 1.2], "600 K": [1.1, 1.1, 1.1, 1.2], "900 K": [1.2, 1.2, 1.2, 1.3]}, "seebeck_mass_in_electron_masses": {"300 K": [2.3, 2.3, 2.3, 2.1], "600 K": [2.1, 2.1, 2.1, 1.9], "900 K": [2.0, 2.0, 2.0, 1.8]}, "highest_power_factor_over_relaxation_time_1e10_W_per_m_K2_s": {"300 K": 14, "600 K": 30, "900 K": 41}, "doping_at_that_power_factor_per_cm3": {"300 K": 2e+20, "600 K": 4e+20, "900 K": 6e+20}, "seebeck_coefficient_at_that_power_factor_microvolt_per_K": {"300 K": 151, "600 K": 166, "900 K": 173}, "gap_of_these_bands_eV": 2.72}, "ground_state": {"method": "r²SCAN+rVV10", "program": "dft", "energy_above_hull_meV_per_atom": 5, "magnetic_order": "none"}, "notes_on_the_results": {"notes": ["The bands are r²SCAN's, corrected by a fit to HSE06's own levels at 37 k-points. Near the edges the fit misses a point that is left out of it by about 5 meV, on average.", "The bands have a gap of 2.72 eV, against a gap of 2.17 eV in r²SCAN with spin–orbit coupling.", "Within 0.3 eV of their top, the valence bands have maxima at the zone-boundary point k = (0, 0, 0.5) (one valley, shared by 2 bands) and at Γ (one valley, 0.04 eV lower). Here k is in the reciprocal axes of the conventional cell. Valleys with a barrier of under 15 meV between them count as one. Where two bands cross, the interpolation can make the crossing look like a valley.", "The sums count the calculated bands' states within 1.2 eV of the band edges, with BoltzTraP2's limit on the Fermi function's argument (fd._FD_XMAX) set to 60. For the second set, our script finds the mean squared velocity at each energy in bins of 0.005 meV, on up to eight randomly shifted k-meshes.", "BoltzTraP2 interpolated the bands from 456 k-points that symmetry leaves distinct, and misses further points near the edges by about 1 meV. The crystal's lattice planes lie up to 10.9 Å apart, so each k-point near a band edge was put on a line of 12 across the zone, at right angles to those planes. As a check, the sums were repeated with lines of half as many, and with a Fourier series that is smoother from one line to the next, each time with other random shifts. That changes the given tables of Seebeck coefficients and conductivities by 1% or less, with a coefficient's size taken as at least 86 μV/K and at most 500.", "The remaining notes are on the crystal's structure and ground state.", "The crystal lies 5 meV per atom above another structure of this formula, one from OQMD in space group Fddd."]}, "run_times": {"this_property": ["r²SCAN single point, 2 runs (14 atoms): 13 s (32 k-points) and 24 s (108 k-points) on 4 vCPUs (AMD EPYC).", "r²SCAN single point with band energies (14 atoms, 32 k-points, bands at 57 k-points): 21 s on 16 vCPUs (AMD EPYC).", "r²SCAN single point with band energies (14 atoms, 32 k-points, bands at 15 k-points): 18 s on 4 vCPUs (AMD EPYC).", "r²SCAN+SOC single point with band energies, 10 runs (14 atoms, 32 k-points): from 18 s (bands at 7 k-points) to 3.5 min (bands at 62 k-points) on 16 vCPUs, summing to 15 min.", "Gaussian-process model of a hybrid's correction to the bands, 3 runs: 2 s each on 4 vCPUs (AMD EPYC), summing to 6 s.", "HSE06+SOC single point with band energies, 5 runs (14 atoms, 16 k-points, bands at 6 k-points, light settings): 90 s to 3.0 min each on 32 vCPUs, summing to 11 min.", "BoltzTraP2, band interpolation and Boltzmann transport, 3 runs (14 atoms, 12 bands): from 9 s (374 irreducible k-points) to 10 s (456 irreducible k-points) on 4 vCPUs (AMD EPYC), summing to 28 s.", "BoltzTraP2, band interpolation and search for valleys (14 atoms, 12 bands, 214 irreducible k-points): 2 s on 4 vCPUs (AMD EPYC).", "Together these used 10 vCPU-hours."]}}